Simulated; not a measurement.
{"formula": "La2CuSn", "space_group": "P2_1/m", "property": "magnetic moments under pressure", "method": {"name": "r²SCAN, from cells of slightly less and more volume with the shape and atoms relaxed, at 0 K", "program": "dft", "known_error": "In our tests of r²SCAN on three strongly magnetic metals, the net moment's fall with pressure was within 12% of the measured one in two of them, but three times too small in YFe₂, and in 29 crystals whose d ln m/d ln V was 1 or more, another meta-GGA found no magnetic order in half, and typically differed by a factor of two in the rest."}, "notes": ["The values leave out spin–orbit coupling.", "The remaining notes are on the crystal's structure and ground state.", "r²SCAN can give a metal moments that are too large, or that the real one lacks, and can choose the wrong order."], "caution": "The crystal's structure or ground state is in some doubt; see the notes after the results.", "structure": {"cell": {"a": 6.502, "b": 4.452, "c": 8.574, "beta": 109.82}, "sites": [["La", "2e", 0.2077, 0.25, 0.4028], ["La", "2e", 0.2128, 0.25, 0.9483], ["Cu", "2e", 0.6165, 0.25, 0.7788], ["Sn", "2e", 0.6554, 0.25, 0.2926]], "relaxed_in": "r²SCAN", "starting_structure": "a calculated one from the Alexandria database"}, "values": {"log_moment_slope_with_log_volume": 0.6, "hydrostatic_bulk_modulus_GPa": 52.0}, "ground_state": {"method": "r²SCAN", "program": "dft", "energy_above_hull_meV_per_atom": 86, "magnetic_order": "ferromagnetic", "kind_of_order_is_decided_in_this_method": false}, "notes_on_the_results": {"notes": ["With 2% less and more volume (steps of 0.02 in ln V), and the shape and atoms relaxed, in the same magnetic order, the pressure changes by +1.07 and −1.01 GPa, which is a bulk modulus of 52.0 GPa. Each 1% of volume changes a by 0.31%, b by 0.29% and c by 0.38%, and the angles too.", "The integral of the spin density's size, which is 0.27 μB per atom, changes by −1.44% when squeezed and by +0.95% when stretched, so d ln m/d ln V is 0.60. The net moment changes by −0.012 and +0.007 μB per formula unit.", "The remaining notes are on the crystal's structure and ground state.", "The magnetic order is undecided, since the lowest states are too close to rank with confidence."]}, "run_times": {"this_property": ["r²SCAN relaxation in a fixed cell, 7 runs (8 atoms, 378 k-points, spin-polarised): from 51 s (2 steps) to 2.7 min (4 steps) on 16 vCPUs (Intel Xeon), summing to 13 min."]}}